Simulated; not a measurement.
{"series": "SiCl3N(CH3)2* → SiCl2N(CH3)2* + Cl*, on the clean faces of conductors", "what_changes": "the face", "about": "These values are gathered from the members' own records, and the series may have further members that aren't given here. A pair of members is compared in the methods that have both. The methods disagree on it if two put it in opposite orders, each by more than any stated margin, and it's otherwise too close to tell if one is within that margin. Signs are counted likewise. A percentage is null where the mean size is within the margin. Agreement between methods doesn't show that they're right.", "quantities": [{"quantity": "the reaction's energy, in eV", "methods_and_checks": ["Plane-wave PAW DFT. rev-vdW-DF2 made the structures and vibrations, from starts that learned potentials proposed, and r²SCAN+rVV10, optB88-vdW and RPBE are single points on those structures. optB88-vdW is close kin to rev-vdW-DF2, so their agreement shows little, and RPBE has no dispersion, so it binds large fragments too weakly. A star marks what is adsorbed. Each fragment is alone in its cell on a clean face, where a film that grows is crowded and rough. Energies are electronic, with no zero-point energy unless they say so. Against 9 binding energies of H, O and small molecules on Ru, Rh and Ir, derived from measurements, the mean absolute error was 0.33 eV (29% of the mean size) in rev-vdW-DF2, 0.49 (43%) in r²SCAN+rVV10, 0.33 (29%) in optB88-vdW and 0.29 (25%) in RPBE. In rev-vdW-DF2, all of them were too strong. RPBE's error is mostly that of NH₃ and two alkanes, which it binds too weakly or not at all. In rev-vdW-DF2, 7 differences between them of over 0.2 eV (0.61 on average) were 25% off, and 100% had the right sign. So rev-vdW-DF2 missed our pass mark (0.2 eV and 25%, with differences under 50% off and 85% right in sign). Trends between faces are barely tested. No measured case had a halogen, a precursor or a large ligand, or was on Mo or a compound."], "members": [{"member": "C49-TiSi₂(021)", "note": "SiCl3N(CH3)2* is taken as it lands from the gas, with no full bond from its Si to the slab. A form with one may be much lower, and may be the one in which it lands on another face.", "rev-vdW-DF2": -1.07, "r²SCAN+rVV10": -1.03, "optB88-vdW": -0.9, "RPBE": -0.51}, {"member": "C54-TiSi₂(111)", "note": "SiCl3N(CH3)2* is taken as it lands from the gas, with no full bond from its Si to the slab. A form with one may be much lower, and may be the one in which it lands on another face.", "rev-vdW-DF2": -0.85, "r²SCAN+rVV10": -0.76, "optB88-vdW": -0.73, "RPBE": -0.46}, {"member": "C54-TiSi₂(131)", "note": "SiCl3N(CH3)2* is taken as it lands from the gas, with no full bond from its Si to the slab. A form with one may be much lower, and may be the one in which it lands on another face.", "rev-vdW-DF2": -2.21, "r²SCAN+rVV10": -2.08, "optB88-vdW": -2.16, "RPBE": -1.98}, {"member": "CoSi(100)", "note": "SiCl3N(CH3)2* is taken as it lands from the gas, with no full bond from its Si to the slab. A form with one may be much lower, and may be the one in which it lands on another face. ", "rev-vdW-DF2": -1.4, "r²SCAN+rVV10": -1.44, "optB88-vdW": -1.3, "RPBE": -1.09}, {"member": "CoSi₂(110)", "note": "SiCl3N(CH3)2* is taken as it lands from the gas, with no full bond from its Si to the slab. A form with one may be much lower, and may be the one in which it lands on another face.", "rev-vdW-DF2": -1.01, "r²SCAN+rVV10": -1.17, "optB88-vdW": -0.88, "RPBE": -0.54}, {"member": "CoSi₂(111)", "note": "SiCl3N(CH3)2* is taken as it lands from the gas, with no full bond from its Si to the slab. A form with one may be much lower, and may be the one in which it lands on another face.", "rev-vdW-DF2": -1.11, "r²SCAN+rVV10": -1.38, "optB88-vdW": -0.91, "RPBE": -0.58}, {"member": "CsCl-type RuSi(110)", "note": "SiCl3N(CH3)2* is taken as it lands from the gas, with no full bond from its Si to the slab. A form with one may be much lower, and may be the one in which it lands on another face.", "rev-vdW-DF2": -0.91, "r²SCAN+rVV10": -0.81, "optB88-vdW": -0.81, "RPBE": -0.57}, {"member": "HfSi(210)", "note": "SiCl3N(CH3)2* is taken as it lands from the gas, with no full bond from its Si to the slab. A form with one may be much lower, and may be the one in which it lands on another face.", "rev-vdW-DF2": -1.99, "r²SCAN+rVV10": -1.88, "optB88-vdW": -2.01, "RPBE": -1.77}, {"member": "IrSi(011)", "note": "SiCl3N(CH3)2* is taken as it lands from the gas, with no full bond from its Si to the slab. A form with one may be much lower, and may be the one in which it lands on another face.", "rev-vdW-DF2": -1.92, "r²SCAN+rVV10": -2.12, "optB88-vdW": -1.82, "RPBE": -1.79}, {"member": "MnP-type RhSi(011)", "note": "SiCl3N(CH3)2* is taken as it lands from the gas, with no full bond from its Si to the slab. A form with one may be much lower, and may be the one in which it lands on another face.", "rev-vdW-DF2": -1.62, "r²SCAN+rVV10": -1.7, "optB88-vdW": -1.56, "RPBE": -1.46}, {"member": "Mo₃Si(110)", "note": "SiCl3N(CH3)2* is taken as it lands from the gas, with no full bond from its Si to the slab. A form with one may be much lower, and may be the one in which it lands on another face. ", "rev-vdW-DF2": -1.16, "r²SCAN+rVV10": -1.03, "optB88-vdW": -1.05, "RPBE": -0.85}, {"member": "Mo₅Si₃(110)", "note": "SiCl3N(CH3)2* is taken as it lands from the gas, with no full bond from its Si to the slab. A form with one may be much lower, and may be the one in which it lands on another face.", "rev-vdW-DF2": -1.64, "r²SCAN+rVV10": -1.61, "optB88-vdW": -1.56, "RPBE": -0.76}, {"member": "NbSi₂(10-12)", "note": "SiCl3N(CH3)2* is taken as it lands from the gas, with no full bond from its Si to the slab. A form with one may be much lower, and may be the one in which it lands on another face.", "rev-vdW-DF2": -1.52, "r²SCAN+rVV10": -1.59, "optB88-vdW": -1.38, "RPBE": -1.1}, {"member": "NiSi(010)", "note": "SiCl3N(CH3)2* is taken as it lands from the gas, with no full bond from its Si to the slab. A form with one may be much lower, and may be the one in which it lands on another face.", "rev-vdW-DF2": -1.43, "r²SCAN+rVV10": -1.63, "optB88-vdW": -1.31, "RPBE": -1.0}, {"member": "NiSi(111)", "note": "SiCl3N(CH3)2* is taken as it lands from the gas, with no full bond from its Si to the slab. A form with one may be much lower, and may be the one in which it lands on another face.", "rev-vdW-DF2": -1.77, "r²SCAN+rVV10": -1.89, "optB88-vdW": -1.72, "RPBE": -1.66}, {"member": "NiSi₂(111)", "note": "SiCl3N(CH3)2* is taken as it lands from the gas, with no full bond from its Si to the slab. A form with one may be much lower, and may be the one in which it lands on another face.", "rev-vdW-DF2": -0.82, "r²SCAN+rVV10": -0.94, "optB88-vdW": -0.82, "RPBE": -0.69}, {"member": "PtSi(011)", "note": "SiCl3N(CH3)2* is taken as it lands from the gas, with no full bond from its Si to the slab. A form with one may be much lower, and may be the one in which it lands on another face.", "rev-vdW-DF2": -1.48, "r²SCAN+rVV10": -1.68, "optB88-vdW": -1.42, "RPBE": -1.52}, {"member": "ScSi(010)", "note": "SiCl3N(CH3)2* is taken as it lands from the gas, with no full bond from its Si to the slab. A form with one may be much lower, and may be the one in which it lands on another face.", "rev-vdW-DF2": -3.01, "r²SCAN+rVV10": -3.02, "optB88-vdW": -3.07, "RPBE": -2.9}, {"member": "TaSi₂(10-12)", "note": "SiCl3N(CH3)2* is taken as it lands from the gas, with no full bond from its Si to the slab. A form with one may be much lower, and may be the one in which it lands on another face.", "rev-vdW-DF2": -1.43, "r²SCAN+rVV10": -1.53, "optB88-vdW": -1.28, "RPBE": -1.01}, {"member": "TiSi(210)", "note": "SiCl3N(CH3)2* is taken as it lands from the gas, with no full bond from its Si to the slab. A form with one may be much lower, and may be the one in which it lands on another face.", "rev-vdW-DF2": -1.51, "r²SCAN+rVV10": -1.35, "optB88-vdW": -1.47, "RPBE": -1.0}, {"member": "Ti₅Si₃(0001)", "note": "SiCl3N(CH3)2* is taken as it lands from the gas, with no full bond from its Si to the slab. A form with one may be much lower, and may be the one in which it lands on another face. SiCl3N(CH3)2* has no spin in r²SCAN+rVV10, which would make the slab a stronger magnet. Its energy includes rev-vdW-DF2's change with spin less the clean slab's, of -0.02 eV. SiCl3N(CH3)2* had the program's warning on its electronic state: unconfirmed state. SiCl2N(CH3)2* has no spin in r²SCAN+rVV10, which would make the slab a stronger magnet. Its energy includes rev-vdW-DF2's change with spin less the clean slab's, of -0.01 eV. SiCl2N(CH3)2* had the program's warning on its electronic state: unconfirmed state. Cl* has no spin in r²SCAN+rVV10, which would make the slab a stronger magnet. Its energy includes rev-vdW-DF2's change with spin less the clean slab's, of -0.03 eV. Cl* had the program's warning on its electronic state: unconfirmed state.", "rev-vdW-DF2": -4.01, "r²SCAN+rVV10": -4.13, "optB88-vdW": -3.9, "RPBE": -3.56}, {"member": "ZrSi₂(021)", "note": "SiCl3N(CH3)2* is taken as it lands from the gas, with no full bond from its Si to the slab. A form with one may be much lower, and may be the one in which it lands on another face.", "rev-vdW-DF2": -1.41, "r²SCAN+rVV10": -1.51, "optB88-vdW": -1.33, "RPBE": -1.0}, {"member": "hexagonal MoSi₂(10-11)", "note": "SiCl3N(CH3)2* is taken as it lands from the gas, with no full bond from its Si to the slab. A form with one may be much lower, and may be the one in which it lands on another face.", "rev-vdW-DF2": -1.21, "r²SCAN+rVV10": -1.31, "optB88-vdW": -1.04, "RPBE": -0.41}, {"member": "tetragonal MoSi₂(110)", "rev-vdW-DF2": -0.7, "r²SCAN+rVV10": -0.84, "optB88-vdW": -0.72, "RPBE": -0.94}, {"member": "tetragonal MoSi₂(112)", "note": "SiCl3N(CH3)2* is taken as it lands from the gas, with no full bond from its Si to the slab. A form with one may be much lower, and may be the one in which it lands on another face.", "rev-vdW-DF2": -1.41, "r²SCAN+rVV10": -1.47, "optB88-vdW": -1.33, "RPBE": -1.25}, {"member": "tetragonal WSi₂(112)", "note": "SiCl3N(CH3)2* is taken as it lands from the gas, with no full bond from its Si to the slab. A form with one may be much lower, and may be the one in which it lands on another face.", "rev-vdW-DF2": -1.5, "r²SCAN+rVV10": -1.61, "optB88-vdW": -1.42, "RPBE": -1.34}, {"member": "δ-Ni₂Si(100)", "note": "SiCl3N(CH3)2* is taken as it lands from the gas, with no full bond from its Si to the slab. A form with one may be much lower, and may be the one in which it lands on another face.", "rev-vdW-DF2": -1.01, "r²SCAN+rVV10": -1.03, "optB88-vdW": -0.94, "RPBE": -0.98}], "agreement": {"margin": 0.05, "all methods but RPBE": {"on_each_member's_sign": {"agree": 27, "disagree": 0}, "on_each_pair's_order": {"agree": 296, "disagree": 15, "too_close_to_tell": 40}}, "all methods": {"on_each_member's_sign": {"agree": 27, "disagree": 0}, "on_each_pair's_order": {"agree": 263, "disagree": 53, "too_close_to_tell": 35}}, "r²SCAN+rVV10 against rev-vdW-DF2": {"on_each_member's_sign": {"agree": 27, "disagree": 0}, "on_each_pair's_order": {"agree": 300, "disagree": 12, "too_close_to_tell": 39}, "mean_difference": -0.053, "mean_absolute_difference_as_percent_of_the_mean_size": 7.3, "mean_absolute_difference_in_changes_between_members_as_percent_of_their_mean_size": 19.8}, "optB88-vdW against rev-vdW-DF2": {"on_each_member's_sign": {"agree": 27, "disagree": 0}, "on_each_pair's_order": {"agree": 319, "disagree": 0, "too_close_to_tell": 32}, "mean_difference": 0.0841, "mean_absolute_difference_as_percent_of_the_mean_size": 6.0, "mean_absolute_difference_in_changes_between_members_as_percent_of_their_mean_size": 10.2}, "RPBE against rev-vdW-DF2": {"on_each_member's_sign": {"agree": 27, "disagree": 0}, "on_each_pair's_order": {"agree": 273, "disagree": 38, "too_close_to_tell": 40}, "mean_difference": 0.311, "mean_absolute_difference_as_percent_of_the_mean_size": 21.8, "mean_absolute_difference_in_changes_between_members_as_percent_of_their_mean_size": 40.1}}}, {"quantity": "the barrier, as the rise from the reactants to the highest of them, the top and the products, in eV", "methods_and_checks": ["Plane-wave PAW DFT. rev-vdW-DF2 made the structures and vibrations, from starts that learned potentials proposed, and r²SCAN+rVV10, optB88-vdW and RPBE are single points on those structures. optB88-vdW is close kin to rev-vdW-DF2, so their agreement shows little, and RPBE has no dispersion, so it binds large fragments too weakly. A star marks what is adsorbed. Each fragment is alone in its cell on a clean face, where a film that grows is crowded and rough. Energies are electronic, with no zero-point energy unless they say so. Against 15 barriers of small molecules on Ru, Rh, Ir and NiAl, derived from measurements (three are those of functionals that match molecular beams, one of them RPBE), the mean absolute error was 0.41 eV (46% of the mean size) in rev-vdW-DF2, 0.50 (55%) in r²SCAN+rVV10, 0.35 (39%) in optB88-vdW and 0.16 (18%) in RPBE. On average rev-vdW-DF2 put the 7 from the gas 0.56 eV (77%) too low, the 5 splittings on the surface 0.29 eV (31%) too low and the 3 recombinations 0.28 eV (22%) too high. In rev-vdW-DF2, 29 differences between them of over 0.2 eV (0.87 on average) were 58% off, and 86% had the right sign. So rev-vdW-DF2 missed our pass mark (0.2 eV and 25%, with differences under 50% off and 85% right in sign). RPBE met it. Trends between faces are barely tested. No measured case had a halogen, a precursor or a large ligand, or was on Mo or a silicide."]}]}